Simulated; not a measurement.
{"formula": "AgCuF6", "space_group": "P312", "property": "piezoelectric response", "method": {"name": "r²SCAN, from the Berry phases and stresses of strained cells, the Born charges and the vibrations at Γ, at 0 K, with those charges from Berry phases, and with the electronic permittivity in HSE06, in its magnetic order", "program": "dft", "known_error": "In our tests of r²SCAN on three crystals like wurtzite, d₃₃ was 2 to 20% from the measured one, and a soft crystal's coefficients, or those whose electrons' and atoms' parts largely cancel, can be much further off; none of those tests was on a magnet."}, "notes": ["Perturbation theory here doesn't take r²SCAN with spin, so the electronic permittivity, on which k² and g rest in part, is HSE06's. In our tests HSE06's electronic permittivity was 5% below the measured one in MnO, and 7 to 25% below PBEsol+U's in four oxides.", "The coefficients are the independent ones of one domain, in Voigt's notation, with x along a and y in the plane of a and b. e is for a held strain, and d for a free crystal. Both change sign in the inverted crystal.", "The remaining notes are on the crystal's structure and ground state.", "r²SCAN can choose the wrong magnetic order, or give one to a crystal that really has none."], "caution": "Some of these results are doubtful; see the notes after them.", "structure": {"cell": {"a": 4.852, "c": 4.649}, "sites": [["Ag", "1a", 0, 0, 0], ["Cu", "1d", "1/3", "2/3", 0.5], ["F", "6l", 0.019, 0.3515, 0.2635]], "relaxed_in": "r²SCAN", "starting_structure": "a calculated one from the Alexandria database"}, "values": {"largest_longitudinal_e_C_per_m2": 0.05, "largest_longitudinal_d_pC_per_N": 0.9, "largest_shear_d_pC_per_N": 1.9, "size_of_hydrostatic_d_pC_per_N": 0.0, "largest_longitudinal_g_mV_m_per_N": 15.4, "largest_thickness_coupling_k2_percent": 0.0, "largest_shear_thickness_coupling_k2_percent": 0.1, "largest_clamped_film_e31f_C_per_m2": 0.07, "largest_harvesting_figure_GPa": 0.09, "e_C_per_m2": {"e14": -0.01, "e22": -0.05}, "d_pC_per_N": {"d14": 0.3, "d22": -0.9}, "elastic_constants_GPa": {"C11": 104, "C12": 46.7, "C13": 63.1, "C33": 134, "C44": 60.6, "C15": 11.8}}, "ground_state": {"method": "r²SCAN", "program": "dft", "energy_above_hull_meV_per_atom": 12, "magnetic_order": "ferrimagnetic"}, "notes_on_the_results": {"notes": ["The longitudinal e is largest in size along the lattice's [1 −1 0], at −0.05 C/m². Of that, −0.04 comes from the electrons with the atoms held, and −0.01 from the atoms' shifts.", "A plate's most nearly longitudinal thickness vibration has a coupling k² of under 0.1%, however the plate is cut. A shear thickness vibration's k² is up to 0.1%, with the normal along (x, y, z) = (1.00, 0.00, 0.09). Its motion is along (x, y, z) = (0.00, 1.00, 0.00), with an e of 0.05 C/m² in size and a stiffness at zero field of 26.8 GPa. The static permittivity along that normal is 6.9.", "In a film that its substrate holds in the plane, the transverse coefficient e₃₁,f, which is the charge on its faces for a stretch in the plane, is up to 0.07 C/m² in size, with the film's normal along the lattice's [1 −1 0]. With that normal, e₃₁,f is +0.07 C/m² for a stretch along (x, y, z) = (0.50, 0.87, 0.02), against +0.03 for one across that. Of the +0.07, +0.06 comes from the electrons with the atoms held, and +0.01 from the atoms' shifts. The harvesting figure e₃₁,f²/ε is up to 0.09 GPa, with the normal along the lattice's [1 −1 0], where the film's relative permittivity is 6.9.", "In size, the largest longitudinal d is 0.9 pC/N, along the lattice's [1 −1 0]. The largest voltage coefficient g of a plate with electrodes on its faces, which is d over the free crystal's permittivity, both along its normal, is 15.4 mV m/N, along the lattice's [1 −1 0]. The largest shear coefficient of any cut is 1.9 pC/N in size, with the field along (x, y, z) = (1.00, 0.00, 0.07), and the shear in a plane that contains the field. The crystal isn't polar, so an equal pressure on all sides gives no polarisation.", "No total e here reaches 0.1 C/m², and two programs' values can differ by 0.02 C/m², so e and the figures that follow from it are rough.", "For comparison, the crystal was relaxed again and calculated wholly in PBEsol, with a U of 5 eV on Ag and 7 eV on Cu. Its volume there is 0.9% larger. Its gap on the k-mesh is then 0.79 eV. That gives a largest longitudinal e of 0.06 C/m² and d of 1.5 pC/N. That relaxation, and any run in PBEsol with phonons or Berry phases, count in this record's times, but not in its values.", "The remaining notes are on the crystal's structure and ground state.", "Another structure of this formula, one from Alexandria in space group R-3, lies 11 meV per atom below the crystal.", "Without a U, the gap in r²SCAN of a compound with moments on an open d shell can be several times too narrow."]}, "run_times": {"this_property": ["r²SCAN finite-difference Γ-point phonons with their ground state (8 atoms, 7×7×7 k-mesh, spin-polarised): 1.7 min on 16 vCPUs (Intel Xeon).", "r²SCAN single point with Berry-phase polarisation, 6 runs (8 atoms, spin-polarised): from 24 s (8×8×8 k-mesh) to 64 s (7×7×7 k-mesh) on 4 vCPUs (Intel Xeon), summing to 5.1 min.", "r²SCAN single point with Berry-phase polarisation, 8 runs (8 atoms, 8×8×8 k-mesh, spin-polarised): 12 to 43 s each on 16 vCPUs, summing to 3.9 min.", "HSE06 single point (8 atoms, 96 k-points, spin-polarised): 22 s on 16 vCPUs (Intel Xeon).", "HSE06 DFPT permittivity and Born charges with their ground state (8 atoms, 96 k-points, further k-points of its own for the field's response, spin-polarised): 2.2 min on 16 vCPUs (AMD EPYC).", "PBEsol+U single point, 2 runs (8 atoms, spin-polarised): 8 s (5×5×5 k-mesh) and 15 s (8×8×8 k-mesh) on 4 vCPUs (AMD EPYC).", "PBEsol+U relaxation (8 atoms, 252 k-points, spin-polarised, 6 steps): 21 s on 4 vCPUs (AMD EPYC).", "PBEsol+U single point with band energies, 3 runs (8 atoms, 8×8×8 k-mesh, spin-polarised): from 11 s (bands at 30 k-points) to 29 s (bands at 141 k-points) on 4 vCPUs (AMD EPYC), summing to 52 s.", "PBEsol+U DFPT Γ-point phonons, permittivity and Born charges with their ground state (8 atoms, 7×7×7 k-mesh, further k-points of its own for the field's response, spin-polarised): 2.0 min on 16 vCPUs (Intel Xeon).", "PBEsol+U single point with Berry-phase polarisation, 5 runs (8 atoms, 7×7×7 k-mesh, spin-polarised): 17 to 36 s each on 4 vCPUs (Intel Xeon), summing to 2.6 min.", "Together these used 3.3 vCPU-hours."]}}